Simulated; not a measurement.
{"formula": "NaSr3Be3(BO3)3F4", "space_group": "R3m", "property": "surface energy and band edges", "of": {"face": "(1 1 -2 0)", "termination": "O, with Sr at 0.43 Å, BO at 1.14 Å and BeF at 2.16 Å beneath it as cut"}, "method": {"name": "r²SCAN on a slab", "program": "dft"}, "notes": ["The cut isn't flat, but goes round some atoms.", "The cut breaks 15.8 Sr–O (2.64 to 3.00 Å), 7.9 Sr–F (2.53 Å) and 3.9 Be–O (1.58 Å) bonds per nm², for the two new faces together.", "The slab is bare and stoichiometric. A learned potential (PET-OMat) chose its cut and starting positions, from which r²SCAN relaxed it, with its middle held.", "The remaining notes are on the crystal's structure and ground state.", "The gap in r²SCAN is typically 20 to 30% too narrow, by our tests."], "caution": "Some of these results are doubtful; see the notes after them.", "values": {"surface_energy_J_per_m2": null, "ionisation_energy_eV": null, "electron_affinity_eV": null}, "structure": {"cell": {"a": 10.506, "c": 8.373}, "sites": [["Na", "3a", 0, 0, 0.0003], ["Sr", "9b", 0.1308, 0.8692, 0.6671], ["Be", "9b", 0.242, 0.758, 0.9687], ["B", "9b", 0.1556, 0.8444, 0.1921], ["O", "9b", 0.2297, 0.7703, 0.1554], ["O", "18c", 0.0059, 0.2413, 0.2095], ["F", "3a", 0, 0, 0.2788], ["F", "9b", 0.2397, 0.7603, 0.4977]], "relaxed_in": "r²SCAN", "starting_structure": "a measured one from the Crystallography Open Database", "slab": {"atoms": 46, "thickness_A": 10.5, "surface_cell": {"a": 6.68, "b": 8.24, "gamma": 112.7}}}, "ground_state": {"method": "r²SCAN", "program": "dft", "energy_above_hull_meV_per_atom": 44, "magnetic_order": "none"}, "notes_on_the_results": {"notes": ["More than 3.5 Å below the face, neighbouring atoms move 0.7 Å against each other as the slab relaxes, so it may no longer be a piece of this crystal. So its figures are unreliable, and none is given as a value."], "on_the_method": {"known_error": "None applies, since it gives no value."}}, "run_times": {"this_property": ["The learned potential PET-OMat, first guess at the structure, which DFT may not use (23 atoms): 10 s on 4 vCPUs (AMD EPYC).", "The learned potential PET-OMat, screening and relaxations of candidate slabs, 5 runs (at most 128 atoms): from 2.2 min (1 face) to 13 min (12 faces) on 16 vCPUs, summing to 27 min.", "r²SCAN single point, 18 runs: from 17 s (46 atoms, 9 k-points, cell with vacuum) to 16 min (184 atoms, 36 k-points, cell with vacuum) on 16 vCPUs, summing to 62 min.", "r²SCAN single point, 5 runs (23 atoms): from 15 s (36 k-points) to 27 s (60 k-points) on 4 vCPUs (AMD EPYC), summing to 1.7 min.", "r²SCAN relaxation in a fixed cell (46 atoms, 6 k-points, cell with vacuum, 7 steps): 25 s on 16 vCPUs (AMD EPYC).", "r²SCAN single point with band energies (23 atoms, 3×3×3 k-mesh, bands at 1 k-point): 10 s on 4 vCPUs (AMD EPYC).", "HSE06 single point with band energies (23 atoms, 3×3×3 k-mesh, bands at 1 k-point): 16 s on 16 vCPUs (AMD EPYC).", "Together these used 24 vCPU-hours.", "These runs were for 8 cuts of its faces together."]}}